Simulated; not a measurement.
{"what": "Modifying a surface, as before an etch: added O, on bare GaAs(110)", "coverage": "3 O atoms in the cell, which is 2.2 per nm², or 1/2 for each (1×1) cell of the unreconstructed face", "series": "The coverage changes, through 1, 3, 6, 12, 18, 24 and 36 in the cell.", "method": "Plane-wave PAW DFT in our DFT code, with a smooth cutoff centred on 570 eV, a Γ-centred 3×3 mesh, a dipole correction, and Gaussian smearing of 0.02 eV, extrapolated to zero. Slabs and gases were relaxed in r²SCAN+rVV10. RPBE, rev-vdW-DF2 and HSE06 are single points on the r²SCAN+rVV10 structures and lattice, and of those only rev-vdW-DF2 has dispersion. The cell keeps the untreated lattice, so a modified layer can be strained. Energies have no zero-point, thermal or spin–orbit terms, and none is a barrier. Each slab's energy had a search for lower electronic states, spin-polarised ones included (a lighter one in HSE06). Each gas is the lowest of a few shapes, in each functional's own lowest spin, which needn't be the measured ground state.", "starting_surface": "Ga₃₀As₃₀, over 135.3 Å². The slab was cut from the bulk crystal, with 5 atomic layers and a bare, relaxed back. The lowest 2 are held.", "search": "Basin hopping with short anneals, on the learned potentials PET-MAD-XS and PET-MAD-S (1.6), which have no spin, tried 5,307 structures, with the added atoms on the surface, in its bonds and beneath it. The lowest structures on like materials were also tried here, first on a learned potential. The surface's own atoms could move, but none was added or lost. A structure didn't count if a molecule had come off, if two like added atoms had bonded, if one lay among the held atoms, or if it stood over 6 Å above the starting top. DFT calculated 3 of them and relaxed 2, with PET-MAD-S choosing the optimiser's steps. The lowest in this cell needn't be the real surface's form, nor one that it can reach.", "known_errors": "This kind's check against measurements passed for structures, and missed for energies and levels. In r²SCAN+rVV10, 25 bond lengths of adatoms on metals, Si and Ge were off by a mean 1.3% (0.03 Å), and the commonest site was right in all 30 layers, though for I on Ni(100) the lowest structure was a rebuilt one, and not the measured overlayer. It overbound H, O, Cl and I on metals by a mean 12% of the bond to the free atom (0.41 eV in 14 cases, against a mark of 8%), and by 28% in the four with a halogen. On those 14, rev-vdW-DF2 erred by 12% and RPBE by 5%. They take the lowest calculated coverage, which can be below the measured one. In r²SCAN+rVV10, eight changes of a work function, ionisation energy or electron affinity were off by a mean 38% (0.51 eV, against a mark of 25%), and 11 of 12 measured signs were right. The largest error was 87% (2.6 eV), for O on diamond, where the search found a rebuilt layer that the real surface needn't have. No binding energy was checked on a semiconductor. Against nine measured enthalpies of reactions among main-group gases, the bare electronic energies were off by a mean 2% (0.16 eV) in r²SCAN+rVV10, 8% in RPBE, 5% in rev-vdW-DF2 and 2% in HSE06. Against four of tungsten's fluorides, which also lack spin–orbit coupling, r²SCAN+rVV10 overbound by a mean 7% (0.9 eV). Removal energies haven't been checked against measurements, and aren't etch rates. They can jump by several eV between coverages, with how well the hole heals. Of about 1,600 whose remaining atoms another calculation also reached, a fifth were over 10% lower with the rest in its lowest known form. RPBE's removal energies can be far below the others'. In one test each on Si, TiN and HfO₂, relaxing the slabs in RPBE at its own volume raised them by 1, 5 and 19% (up to 0.65 eV), which closed under a fifth of that difference. A second search, twice as hard and from another seed, ended over 0.05 eV a cell above or below the first in 3 of 78 plain overlayers, and in 33 of 76 rebuilt layers. Those 33 differed by a median 3% of the mean reaction energy (0.04 eV), and four by over 10%. On the same structures and one k-point, VASP differed from our DFT code by a mean 0.7% in both 173 reaction energies (0.01 eV) and 100 removal energies (0.03 eV). Lower structures can still have been missed. A rebuilt layer's shift of levels depends on the structure that its search ended in, which all the methods share. In 76 such layers a second search moved it by a mean 22% (0.24 eV) in r²SCAN+rVV10, and by up to 2 eV, with a change of sign. It moved 78 plain overlayers' shifts by a mean 4%, and seven of those by 0.05 to 0.5 eV.", "lowest_structure_in_r²SCAN+rVV10": "Back bonds broken in the cell: 3. Added atoms that lie beneath a neighbour: 2. Atoms other than H, N, O, S and halogens that lie over 1.2 Å from the starting places that they best match: 1 As (up to 3.6 Å; 1 lifted by over 1.5 Å, and at most 1.6).", "reaction_energies_eV (negative is downhill)": [{"reaction": "1/2 O₂(g) → O(surface)", "mean_from_the_starting_surface": {"r²SCAN+rVV10": -2.56, "RPBE": -2.19, "rev-vdW-DF2": -2.52, "HSE06": -2.36}, "methods_on_its_sign": "they agree", "mean_from_1_to_3_in_the_cell": {"r²SCAN+rVV10": -2.97, "RPBE": -2.44, "rev-vdW-DF2": -2.78, "HSE06": -2.78}}, {"reaction": "O(g) → O(surface)", "mean_from_the_starting_surface": {"r²SCAN+rVV10": -5.39, "RPBE": -5.09, "rev-vdW-DF2": -5.6, "HSE06": -5.07}, "methods_on_its_sign": "they agree"}, {"reaction": "H₂O(g) → O(surface) + H₂(g)", "mean_from_the_starting_surface": {"r²SCAN+rVV10": -0.07, "RPBE": 0.17, "rev-vdW-DF2": -0.1, "HSE06": 0.26}, "methods_on_its_sign": "they disagree, though the two with dispersion agree"}], "taking_off_an_atom": {"about": "The energy to take one atom of the surface into the gas, alone or with ligands from within 5 Å. PET-MAD-S ranked up to 12 unlike atoms that have enough within that reach, mostly with only their own and the nearest others, and DFT relaxed what the easiest of those left behind. That had no further search, so each value is an upper bound on its reaction's energy in this cell. A lone atom was taken from a modified site. Bonds and moves are net changes, since a like atom can drop into the hole. Only these products were tried.", "from_this_surface": [{"leaves_as": "Ga(g)", "its_unpaired_electrons_in_r²SCAN+rVV10": 1, "energy_eV": {"r²SCAN+rVV10": 6.54, "RPBE": 5.29, "rev-vdW-DF2": 5.8, "HSE06": 6.25}, "methods_on_the_sign": "they agree", "bonds_cut": {"As–Ga": 2, "Ga–O": 2}, "net_bonds_gained_by_the_rest": {"As–As": 1}, "atoms_tried": 2, "largest_move_of_the_rest_Å": 1.25}, {"leaves_as": "GaO(g)", "its_unpaired_electrons_in_r²SCAN+rVV10": 1, "energy_eV": {"r²SCAN+rVV10": 6.3, "RPBE": 5.18, "rev-vdW-DF2": 5.78, "HSE06": 6.11}, "methods_on_the_sign": "they agree", "bonds_cut": {"As–Ga": 2, "Ga–O": 1, "As–O": 1}, "net_bonds_gained_by_the_rest": {"As–As": 1}, "its_ligands": "It had 1 of its 1 ligand already.", "atoms_tried": 3, "largest_move_of_the_rest_Å": 1.45}, {"leaves_as": "AsO(g)", "its_unpaired_electrons_in_r²SCAN+rVV10": 1, "energy_eV": {"r²SCAN+rVV10": 4.64, "RPBE": 3.7, "rev-vdW-DF2": 4.33, "HSE06": 4.4}, "methods_on_the_sign": "they agree", "bonds_cut": {"As–O": 1, "Ga–O": 1}, "net_bonds_gained_by_the_rest": {"Ga–O": 1}, "its_ligands": "It had 1 of its 1 ligand already.", "atoms_tried": 4, "largest_move_of_the_rest_Å": 1.27}], "from_the_starting_surface": [{"leaves_as": "Ga(g)", "its_unpaired_electrons_in_r²SCAN+rVV10": 1, "energy_eV": {"r²SCAN+rVV10": 5.01, "RPBE": 3.89, "rev-vdW-DF2": 4.36, "HSE06": 4.7}, "methods_on_the_sign": "they agree", "bonds_cut": {"As–Ga": 3}, "net_bonds_gained_by_the_rest": {"As–As": 1}, "atoms_tried": 2, "largest_move_of_the_rest_Å": 1.27}]}, "the_modified_layer": {"about": "All in r²SCAN+rVV10, as means over each group. For the surface's own atoms, two numbers are the values before and after the modification. Bonds are judged by distance. A back bond joins two of the starting surface's atoms, other than H and terminal groups, and counts as broken once it's 25% longer or another atom has gone into it. ICOHP (more negative for a stronger covalent bond, and not a bond energy) and the bond order ICOBI come from our DFT code's own, still provisional projection, and compare only between bonds of the same elements. Bader's charges are left out where their basins are in doubt. Löwdin's depend on the projection, and show only trends.", "added_atoms": [{"atoms": "2 O, bonded to 1 As and 1 Ga, with at least one of those over 0.6 Å above it", "height_over_those_Å": 0.44, "Bader_charge_e": -1.23, "Löwdin_charge_e": -0.7, "O–Ga": {"length_Å": 1.865, "ICOHP_eV": -6.11, "ICOBI": 0.65}, "O–As": {"length_Å": 1.71, "ICOHP_eV": -8.58, "ICOBI": 1.04}}, {"atoms": "1 O, bonded to 3 Ga", "height_over_those_Å": 0.21, "Bader_charge_e": -1.29, "Löwdin_charge_e": -0.69, "O–Ga": {"length_Å": 1.976, "range_Å": [1.91, 2.01], "ICOHP_eV": -4.83, "ICOBI": 0.59}}], "lowest_and_highest_added_atom_over_the_starting_top_Å": [-0.85, 0.97], "mean_distance_to_the_nearest_like_added_atom_Å": {"O": 2.81}, "the_surface's_atoms": [{"atoms": "1 lifted As, bonded to 2 O of the added atoms", "rise_Å": 1.57, "Bader_charge_e": [-0.63, 1.56], "change_of_Löwdin_charge_e": 1.26, "back_bonds_an_atom": {"before": 3.0, "kept": 0.0, "broken": 3.0}}, {"atoms": "1 Ga, bonded to 1 O of the added atoms", "rise_Å": 0.01, "Bader_charge_e": [0.73, 1.07], "change_of_Löwdin_charge_e": 0.31, "back_bonds_an_atom": {"before": 4.0, "kept": 3.0, "broken": 1.0}, "kept_back_bonds": {"to": "As", "length_Å": [2.46, 2.472], "ICOHP_eV": [-4.9, -4.9], "ICOBI": [0.786, 0.782]}}, {"atoms": "2 Ga, bonded to 2 O of the added atoms", "rise_Å": 0.17, "Bader_charge_e": [0.68, 1.28], "change_of_Löwdin_charge_e": 0.36, "back_bonds_an_atom": {"before": 3.0, "kept": 2.0, "broken": 1.0}, "kept_back_bonds": {"to": "As", "length_Å": [2.415, 2.492], "ICOHP_eV": [-5.4, -4.79], "ICOBI": [0.914, 0.797]}}], "broken_back_bonds_in_the_cell": 3}, "levels_eV": {"about": "The edges are the highest filled and lowest empty levels on the mesh, from the vacuum over the top face. The whole slab's are often states of its untreated back, so the upper half's take only levels with a third or more of their weight above about the starting slab's middle, and can jump by 1 eV or more as a level crosses that share. They are a thin slab's, which may be surface states, and aren't the bulk's ionisation energy or electron affinity.", "edges": {"r²SCAN+rVV10": {"before": {"whole_slab": [-5.17, -4.08], "upper_half": [-5.17, -4.08]}, "after": {"whole_slab": [-5.07, -3.86], "upper_half": [-5.07, -3.86]}}, "HSE06": {"before": {"whole_slab": [-5.33, -3.91], "upper_half": [-5.33, -3.91]}, "after": {"whole_slab": [-5.21, -3.68], "upper_half": [-5.21, -3.68]}}}, "rise_of_the_vacuum_level_over_the_held_atoms'_potential": {"r²SCAN+rVV10": -0.14, "RPBE": -0.12, "rev-vdW-DF2": -0.12, "HSE06": -0.15}}, "other_structures": {"others_that_r²SCAN+rVV10_relaxed_to_within_0.01_to_0.2_eV_a_cell": 0}, "structure": {"about": "Relaxed in r²SCAN+rVV10, in Cartesian Å, and without its 36 deepest atoms.", "cell": [[11.98, 0.0, 0.0], [0.0, 11.295, 0.0], [0.0, 0.0, 28.0]], "added": ["O 8.63 10.52 11.43", "O 11.33 10.52 11.43", "O 9.98 1.24 9.62"], "others": ["As 9.98 9.66 12.03", "As 5.97 7.28 10.47", "As 2.02 7.28 10.47", "As 6.13 1.59 10.47", "As 1.86 1.59 10.47", "As 9.98 7.28 10.32", "Ga 8.24 0.30 9.96", "Ga 11.72 0.30 9.96", "Ga 3.99 0.44 9.88", "Ga 0.06 6.07 9.80", "Ga 7.93 6.07 9.80", "Ga 3.99 6.06 9.78", "Ga 1.99 2.78 8.34", "Ga 5.99 2.78 8.34", "Ga 9.98 2.64 8.31", "As 11.94 4.17 8.30", "As 8.03 4.17 8.30", "Ga 6.01 8.50 8.30", "Ga 1.98 8.50 8.30", "As 3.99 9.91 8.26", "As 3.99 4.21 8.24", "As 8.01 9.92 8.18", "As 11.96 9.92 8.18", "Ga 9.98 8.50 8.15"]}, "beyond_DFT": {"method": "The RPA is exact exchange and the random-phase approximation's correlation on PBEsol's orbitals, in our DFT code, as single points without spin on the r²SCAN+rVV10 structures, and rSE adds renormalised single excitations. The slabs have one shifted k-point, or 2×2 where that needed a large correction, and 10 Å or more of vacuum, and the response a cutoff of 200 eV, with our DFT code's own corrections for the mesh and that cutoff. A 2×2 mesh moved three such energies by at most 2%, and six with large corrections by 1 to 22% (about 0.02 eV at most). 400 eV moved three on Si(100) by about 1%. These values haven't been checked against measurements.", "k_mesh": "2×2", "reaction": "H₂O(g) → O(surface) + H₂(g)", "mean_from_the_starting_surface_eV": {"RPA": -0.03, "RPA+rSE": -0.37}}, "run_times": ["r²SCAN+rVV10 relaxation of the starting surface in our DFT code, with other functionals' single points (60 atoms): 781 s on 16 vCPUs (AMD EPYC).", "r²SCAN+rVV10 relaxations of a gas in our DFT code, with other functionals' single points, 7 runs (1 to 3 atoms): 29 to 1,024 s each on 8 vCPUs (AMD EPYC, Intel Xeon).", "relaxations with the treatment undone, on the learned potential PET-MAD-S (1.6): 18 s on 16 vCPUs (AMD EPYC).", "r²SCAN+rVV10 relaxations of the surfaces that products leave behind, in our DFT code, with other functionals' single points, 2 runs (59 to 61 atoms): 2,454 to 11,291 s each on 16 vCPUs (AMD EPYC).", "HSE06 single points in our DFT code, from r²SCAN+rVV10's states (60 atoms): 89 s on one H200.", "basin hopping on the learned potentials PET-MAD-XS and PET-MAD-S (1.6), 2 runs (63 atoms): 671 to 946 s each on 16 vCPUs (AMD EPYC).", "r²SCAN+rVV10 relaxations of a coverage's candidates in our DFT code, with other functionals' single points (63 atoms): 971 s on 16 vCPUs (AMD EPYC).", "relaxations with a learned potential, and not DFT (63 atoms): 1 s on one shared H100.", "HSE06 single points in our DFT code, from r²SCAN+rVV10's states (61 atoms): 5,990 s on 32 vCPUs (Intel Xeon).", "the RPA on PBEsol's orbitals, in our DFT code, 6 runs (2 to 63 atoms): 11 to 316 s each on one H100."]}